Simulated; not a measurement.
{"material": "A free film of polar orthorhombic (Pca2₁) Hf0.5Zr0.5O2 with (100) faces, 6 layers of cations thick, at its crystal's own lattice, with 2 × (O added as a peroxide) on each face of the cell", "series": ["A free film of polar orthorhombic (Pca2₁) Hf0.5Zr0.5O2 with (100) faces, 6 layers of cations thick, at its crystal's own lattice, with both faces ended alike. What changes is the ending.", "A free film of a compound in the phase polar orthorhombic (Pca2₁) with (100) faces, 6 layers of cations thick, at its crystal's own lattice, with 2 × (O added as a peroxide) on each face of the cell. What changes is the compound.", "A free film of Hf0.5Zr0.5O2 with faces that come from the fluorite cube's {100}, 6 layers of cations thick, at its crystal's own lattice, with 2 × (O added as a peroxide) on each face of the cell. What changes is the phase and its face.", "A free film of polar orthorhombic (Pca2₁) Hf0.5Zr0.5O2 with (100) faces, 6 layers of cations thick, at its crystal's own lattice, with n × (O added as a peroxide) on each face of the cell. What changes is the number n."], "method": "Plane-wave PAW DFT in VASP 6.6.1, with static nuclei and a 600 eV cutoff, on a neutral periodic film of Zr6Hf6O28 with 14 Å of vacuum and a dipole correction. It was cut from the crystal's r²SCAN+rVV10 structure (indexed on a cell of 5.248, 5.039 and 5.061 Å at 90.0°, 90.2° and 90.0°), with a face of 5.039 × 5.061 Å at 90.0°. Hf and Zr fill alternate planes, which cross the film. Energies are on a 2×2 k-mesh that is shifted off Γ. Levels are on a 2×2 one with Γ, which can miss a band's edge, and so are HSE06's energies, as differences from r²SCAN+rVV10's. One-shot HSE06 is HSE06's energy and levels on r²SCAN+rVV10's orbitals, without self-consistency. There is no vibrational energy, substrate or electrode. The learned potential PET-MAD, with an electrostatic term of ours, relaxed 854 arrangements of a face on 1 cut of the crystal, with the inside held, and then 48 whole films. With its steps, r²SCAN+rVV10 relaxed 3 structures, and this is the lowest that keeps the phase. The others ended +0.04 and +0.10 eV from it. No larger cell was searched, and no other phase unless the film fell into it. Every atom was free, with no symmetry. The other functionals' values are single points on that structure and on its crystal's. By our own marks, a film keeps its phase if at most a twentieth of its middle layers' bonds break, as few are new, and as vectors they lie within 0.35 Å of the crystal's on average. A bond that moves by over 1.2 Å counts as broken.", "known_errors": ["We have no measured energy for this sort of ending.", "The crystals' ionisation energies in HSE06, one-shot or self-consistent, against 9 from photoemission on oxides and GaN: 7% off on average (our mark is 10%), and 3 are too large in size; the changes between them are 71% off (mark 50%), and 24 of 27 go the right way. This missed our marks.", "A search with twice the effort, from another seed, found a lower form, by over 0.02 J/m², in 3 of 34 films with an ending or moved ions that keep their phase. The largest gain was 0.09 J/m², or 8% of their mean surface energy.", "The records give the forms so found, but a film with no such start may have missed as much.", "In PBEsol, Quantum ESPRESSO's energies for each area differ from VASP's by 1.1% on average, in 82 of our bare films.", "On average over the 306 of our bare Hf0.5Zr0.5O2 films that had both, one-shot HSE06 differs from self-consistent HSE06 by 0.2% in the energy for each area, +0.05 eV (+0.6%) in the ionisation energy and +0.13 eV (+2.4%) in the gap."], "doubts": ["Some of these results are doubtful; see the notes after them."], "thickness_at_the_crystal's_density_nm": 1.57, "r²SCAN+rVV10_phase": "Of the 42 bonds that its middle has as cut, it has broken 0, and it has made 0 new. As vectors they lie 0.09 Å from the crystal's. The coordination there is 6.6. So it keeps its phase.", "energies": {"about": "The film's energy over that of its crystal and the gases, for the area of its two faces, so it's their mean. The cell takes up 2 O2, as free molecules at 0 K.", "surface_energy_J_per_m2": {"r²SCAN+rVV10": 2.256, "r²SCAN": 2.12, "PBEsol": 1.838, "LDA": 1.735, "one-shot HSE06": 2.128, "HSE06": 2.115, "spread_as_percent_of_the_main_value": 23}, "the_compound's_usual_phase": "monoclinic (P2₁/c)", "the_film's_energy_over_that_phase's_crystal_and_the_gases_meV_per_cation": {"r²SCAN+rVV10": 637.2, "r²SCAN": 617.1, "PBEsol": 542.8, "LDA": 503.7, "one-shot HSE06": 630.8, "HSE06": 627.5}, "its_own_crystal's_part_of_that_meV_per_cation": {"r²SCAN+rVV10": 38.7, "r²SCAN": 54.6, "PBEsol": 55.2, "LDA": 43.3, "one-shot HSE06": 66.1, "HSE06": 66.5}, "coverage": "7.84 × (O added as a peroxide) per nm²", "energy_of_the_change_from_the_bare_film_eV": {"for": "each (O added as a peroxide)", "r²SCAN+rVV10": 0.304, "r²SCAN": 0.413, "PBEsol": 0.234, "LDA": -0.069, "one-shot HSE06": 0.539, "HSE06": 0.53, "methods_agree_on_the_sign": "no"}}, "r²SCAN+rVV10_stress": {"about": "The film's stress beyond its crystal's, as the mean of its two faces. It's positive where a face would shrink, and x is along the cell's first axis.", "surface_stress_N_per_m": {"xx": -1.41, "yy": -1.66, "xy": -2.75}}, "r²SCAN+rVV10_polarisation": {"the_crystal's_bound_charge_by_formal_charges": "0.04 e on each face of the cell (3 μC/cm²), positive on the top", "cations'_mean_shift_against_the_anions_along_x_y_and_the_normal_A": {"in_the_crystal": [0.0, -0.288, 0.015], "in_the_film's_middle": [0.006, -0.256, 0.006]}, "about_that_shift": "The film's is the crystal's, plus the mean change in each middle cation's offset from the centre of the 8 anions that are its nearest in the unstrained crystal.", "that_shift_in_the_middle_along_the_crystal's_as_percent_of_it": 89}, "levels_eV": {"the_top's_vacuum_over_the_bottom's": {"r²SCAN+rVV10": -0.15, "r²SCAN": -0.15, "PBEsol": -0.14, "LDA": -0.14, "HSE06": -0.16}, "about_the_edges": "Against the vacuum beside each face. The film's own edges are its last filled and first empty levels, wherever in the film they lie. The crystal's edges are those of the bulk, placed by the mean potential at the middle layers' cations, so they leave out surface states and confinement.", "the_film's_own_edges": {"r²SCAN+rVV10": {"top": {"ionisation_energy": 7.79, "electron_affinity": 4.52}, "bottom": {"ionisation_energy": 7.94, "electron_affinity": 4.67}, "gap": 3.28}, "one-shot HSE06": {"top": {"ionisation_energy": 8.66, "electron_affinity": 4.02}, "bottom": {"ionisation_energy": 8.81, "electron_affinity": 4.17}, "gap": 4.64}, "HSE06": {"top": {"ionisation_energy": 8.69, "electron_affinity": 4.22}, "bottom": {"ionisation_energy": 8.85, "electron_affinity": 4.38}, "gap": 4.47}}, "the_crystal's_edges": {"r²SCAN+rVV10": {"top": {"ionisation_energy": 8.97, "electron_affinity": 4.49}, "bottom": {"ionisation_energy": 9.12, "electron_affinity": 4.63}, "gap": 4.49}, "one-shot HSE06": {"top": {"ionisation_energy": 9.72, "electron_affinity": 4.02}, "bottom": {"ionisation_energy": 9.87, "electron_affinity": 4.17}, "gap": 5.71}, "HSE06": {"top": {"ionisation_energy": 9.84, "electron_affinity": 4.22}, "bottom": {"ionisation_energy": 10.0, "electron_affinity": 4.38}, "gap": 5.62}}, "change_in_the_crystal's_ionisation_energy_from_the_bare_film_as_the_faces'_mean": {"r²SCAN+rVV10": 1.17, "one-shot HSE06": 1.16, "HSE06": 1.29, "methods_agree_on_the_sign": "yes"}, "a_triplet's_energy_over_this_state_in_r²SCAN+rVV10": "about 3.3. "}, "r²SCAN+rVV10_structure": {"about": "Coordinations are Hoppe's effective ones, with their weighted bond lengths. An anion's charge is Bader's, with its hydrogens'. A face's anions are those down to 1.2 Å under its outer layer of cations.", "space_group_within_0.05_A": "P1", "its_cut_leaves_two_like_faces": true, "the_crystal": {"coordination": 6.8, "bond_A": 2.139, "bader_charge_e": 2.67, "anions": ["4 O on 3 cations at 2.11 Å, -1.33 e", "4 O on 4 cations at 2.18 Å, -1.34 e"]}, "layers_of_cations_from_the_top": {"coordination": [6.6, 6.4, 6.6, 6.6, 6.4, 6.5], "bond_A": [2.102, 2.125, 2.131, 2.132, 2.128, 2.101], "bader_charge_e": [2.6, 2.67, 2.67, 2.67, 2.67, 2.6]}, "spacings_between_them_A": [2.626, 2.64, 2.635, 2.639, 2.637], "their_changes_from_the_crystal's_percent": [0.1, 0.6, 0.4, 0.6, 0.5], "each_face's_anions_and_any_foreign_ones_inside": {"top": ["1 O on 3 cations at 2.09 Å, -1.31 e", "1 O on 4 cations at 2.23 Å, -1.35 e", "1 O of a peroxide on 1 cation at 2.01 Å, -0.48 e", "3 O of a peroxide on 2 cations at 2.13 Å, -0.69 e"], "bottom": ["1 O on 3 cations at 2.08 Å, -1.30 e", "1 O on 4 cations at 2.22 Å, -1.36 e", "1 O of a peroxide on 1 cation at 2.02 Å, -0.48 e", "3 O of a peroxide on 2 cations at 2.14 Å, -0.69 e"]}, "cell_A": [[5.039, 0.0, 0.0], [0.0, 5.061, 0.0], [0.0, 0.0, 31.0]], "fractional_positions": {"O": "0.1145 0.3410 0.7736; 0.6007 0.0389 0.7500; 0.3877 0.8340 0.7467; 0.9780 0.4924 0.7405; 0.9644 0.0366 0.6854; 0.4621 0.4576 0.6785; 0.4839 0.9624 0.6641; 0.9353 0.5546 0.6524; 0.0576 0.0694 0.6027; 0.5272 0.4734 0.5912; 0.5314 0.9776 0.5807; 0.0596 0.5711 0.5664; 0.9356 0.0788 0.5185; 0.4619 0.4779 0.5052; 0.4615 0.9816 0.4962; 0.9304 0.5777 0.4809; 0.0547 0.0795 0.4331; 0.5309 0.4802 0.4205; 0.5278 0.9841 0.4105; 0.0632 0.5766 0.3965; 0.9355 0.0752 0.3476; 0.4813 0.4754 0.3372; 0.4567 0.9760 0.3232; 0.9578 0.5547 0.3137; 0.9618 0.0127 0.2599; 0.3800 0.3419 0.2547; 0.5929 0.5457 0.2500; 0.0851 0.8547 0.2264", "Hf": "0.2623 0.1999 0.7178; 0.7329 0.2199 0.6324; 0.2646 0.2241 0.5478; 0.7291 0.2288 0.4629; 0.2588 0.2306 0.3773; 0.7197 0.2504 0.2940", "Zr": "0.7282 0.7320 0.7077; 0.2537 0.7233 0.6237; 0.7330 0.7274 0.5379; 0.2612 0.7287 0.4529; 0.7367 0.7341 0.3682; 0.2545 0.7211 0.2813"}}, "notes_on_the_results": {"doubts": ["The bare film that its change counts from is only metastable, 0.04 J/m² over one that has left the phase, in r²SCAN+rVV10."]}, "run_times": ["a crystal's r²SCAN+rVV10 relaxation in VASP, with steps from PET-MAD, 2 runs (12 atoms): 255 to 281 s each on 16 vCPUs (AMD EPYC, Intel Xeon).", "a search of the faces with the learned potential PET-MAD, 5 runs (36 to 40 atoms): 199 to 317 s each on 16 vCPUs (AMD EPYC, Intel Xeon).", "a film's r²SCAN+rVV10 relaxation in VASP, with steps from PET-MAD, 5 runs (36 to 40 atoms): 528 to 994 s each on 16 vCPUs (AMD EPYC, Intel Xeon).", "relaxations with the learned potential PET-MAD, 3 runs (36 to 40 atoms): 27 to 48 s each on 8 vCPUs (Intel Xeon).", "a film's single points in VASP, in r²SCAN+rVV10, r²SCAN, PBEsol and the LDA, with Bader's charges by critic2, 2 runs (36 to 40 atoms): 488 to 877 s each on 16 vCPUs (AMD EPYC).", "a film's r²SCAN+rVV10 single point in VASP, as a triplet (40 atoms): 1,370 s on 16 vCPUs (AMD EPYC).", "a film's one-shot HSE06 single point in VASP, after one in r²SCAN+rVV10, 2 runs (36 to 40 atoms): 352 to 567 s each on 16 vCPUs (AMD EPYC).", "a film's HSE06 single point in VASP, after one in r²SCAN+rVV10, 2 runs (36 to 40 atoms): 1,780 to 4,351 s each on 32 vCPUs (AMD EPYC).", "a crystal's single points in VASP, in r²SCAN+rVV10, r²SCAN, PBEsol and the LDA, with Bader's charges by critic2 (12 atoms): 170 s on 8 vCPUs (AMD EPYC).", "a crystal's one-shot HSE06 single point in VASP, after one in r²SCAN+rVV10, 3 runs (12 atoms): 130 to 210 s each on 8 vCPUs (AMD EPYC).", "a crystal's HSE06 single point in VASP, after one in r²SCAN+rVV10 (12 atoms): 836 s on 16 vCPUs (AMD EPYC).", "a crystal's single points in VASP, in r²SCAN+rVV10, r²SCAN, PBEsol and the LDA, with Bader's charges by critic2, 2 runs (12 atoms): 169 to 322 s each on 16 vCPUs (AMD EPYC).", "a crystal's HSE06 single point in VASP, after one in r²SCAN+rVV10, 2 runs (12 atoms): 929 to 1,161 s each on 32 vCPUs (AMD EPYC).", "a molecule's r²SCAN+rVV10 relaxation in VASP, with steps from PET-MAD, and its single points in the other functionals (2 atoms): 832 s on 16 vCPUs (AMD EPYC)."]}